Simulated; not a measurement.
{"formula": "Ni7Zn3", "space_group": "C2/m", "property": "Bader charges", "method": {"name": "r²SCAN, with Bader's analysis of the density", "program": "our DFT code", "known_error": "In our tests on over 100 crystals, our DFT code's and VASP's mean charges of an element differed by 0.01 e in the median, and by about 0.3 e at most, in perchlorates, where our DFT code's match a calculation with all the electrons."}, "notes": ["Sites are numbered by element in the order of the structure's list, and are given only where an element's atoms differ by 0.05 e or more.", "A Bader charge is not an oxidation state: in a salt it's usually smaller, and in an alloy it also counts how the atoms share the space.", "Our own script averages the atoms' charges, and gives any maximum of the density on a bond between two like atoms of a non-metal or metalloid to those atoms.", "Electrons between the atoms, as in an electride, count as an atom's unless the density has a maximum there.", "The remaining notes are on the crystal's structure and ground state.", "r²SCAN can give a metal moments that are too large, or that the real one lacks, and can choose the wrong order."], "values": {"mean_charges_e": {"Ni": -0.12, "Zn": 0.28}, "charges_of_unlike_sites_e": {"Ni1": -0.11, "Ni2": -0.14, "Ni3": -0.14, "Ni4": -0.09}, "mean_basin_volumes_Å3": {"Ni": 11.3, "Zn": 10.7}}, "structure": {"cell": {"a": 12.762, "b": 3.598, "c": 4.989, "beta": 104.01}, "sites": [["Ni", "2a", 0, 0, 0], ["Ni", "4i", 0.201, 0, 0.6002], ["Ni", "4i", 0.4007, 0, 0.2002], ["Ni", "4i", 0.4006, 0, 0.6964], ["Zn", "2c", 0, 0, 0.5], ["Zn", "4i", 0.197, 0, 0.1048]], "relaxed_in": "r²SCAN", "starting_structure": "a calculated one from the Alexandria database"}, "ground_state": {"method": "r²SCAN", "program": "our DFT code", "energy_above_hull_meV_per_atom": 24, "magnetic_order": "ferromagnetic"}, "run_times": {"this_property": ["Our DFT code, r²SCAN single point with Bader charges (10 atoms, 800 k-points, spin-polarised): 76 s on 16 vCPUs (AMD EPYC)."]}}